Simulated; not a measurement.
{"formula": "Sr(IO3)2·H2O", "space_group": "C2/c", "property": "elastic stiffness", "method": {"name": "r²SCAN, from the stresses under small strains with the atoms relaxed, at 0 K", "program": "dft", "known_error": "In our tests of r²SCAN on semiconductors and insulators without moments, the bulk modulus was typically 6% from the measured one (167 crystals), and the shear modulus 4%, mostly too high (57)."}, "notes": ["The values leave out spin–orbit coupling.", "The remaining notes are on the crystal's structure and ground state.", "The gap in r²SCAN is typically 20 to 30% too narrow, by our tests."], "caution": "Some of these results are doubtful; see the notes after them.", "structure": {"cell": {"a": 13.26, "b": 7.738, "c": 8.906, "beta": 133.09}, "sites": [["Sr", "4e", 0, 0.1589, 0.25], ["H", "8f", 0.0269, 0.2384, 0.8618], ["I", "8f", 0.1889, 0.4674, 0.704], ["O", "4e", 0, 0.8338, 0.25], ["O", "8f", 0.0816, 0.3372, 0.0926], ["O", "8f", 0.1437, 0.0667, 0.621], ["O", "8f", 0.183, 0.4132, 0.5001]], "relaxed_in": "r²SCAN", "starting_structure": "a measured one from the Crystallography Open Database"}, "values": {"bulk_modulus_GPa": null, "shear_modulus_GPa": null, "young_modulus_GPa": null, "poisson_ratio": null, "elastically_stable": null, "elastic_constants_GPa": null, "density_g_per_cm3": 4.53}, "ground_state": {"method": "r²SCAN", "program": "dft", "energy_above_hull_meV_per_atom": 5, "magnetic_order": "none"}, "notes_on_the_results": {"notes": ["A strain of about 1% moves atoms by up to 0.26 Å, too far for the stresses to be taken as linear in it, so there are no reliable elastic constants. The crystal is very soft along that motion, or unstable. Atoms of the site O1, counting that element's sites in the structure's order, move furthest, one of them roughly along [101], under the strain ε₅ = +1.5%, ε₆ = +1.5% (x along a and y in the plane of a and b).", "A linear fit to the stresses all the same gives, in GPa, C₁₁ = 44.9, C₁₂ = 14.1, C₁₃ = 23.5, C₂₂ = 58.2, C₂₃ = 30.7, C₃₃ = 99.7, C₄₄ = 24.0, C₅₅ = 13.9, C₆₆ = −10.6, C₁₅ = 0.4, C₂₅ = −2.3, C₃₅ = 0.4, C₄₆ = 6.5 (atoms relaxed under strains of about 1%, x along a and y in the plane of a and b). By those the crystal would be mechanically unstable, but such a fit can't show that it is. These numbers may be far off, and don't count as results."]}, "run_times": {"this_property": ["r²SCAN relaxation in a fixed cell for the elastic constants, 8 runs (24 atoms, 4×4×4 k-mesh): from 24 s (6 steps) to 51 s (10 steps) on 16 vCPUs (AMD EPYC), summing to 4.6 min."]}}